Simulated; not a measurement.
{"formula": "Ag4OF", "space_group": "P2/m", "property": "a calculation that gave no result", "of": {"calculation": "the spins' linear response", "settings": {"transition": "Curie", "functional": "r2SCAN"}}, "method": {"name": "the spins' linear response, for the crystal as relaxed in r²SCAN", "program": "dft"}, "notes": ["The remaining notes are on the crystal's structure and ground state.", "Without a U, r²SCAN can turn an insulating oxide or halide with moments into a metal."], "caution": "The crystal's structure or ground state is in some doubt; see the notes after the results.", "structure": {"cell": {"a": 5.318, "b": 3.032, "c": 5.678, "beta": 108.11}, "sites": [["Ag", "2m", 0.2261, 0, 0.7017], ["Ag", "2n", 0.2539, 0.5, 0.2903], ["O", "1a", 0, 0, 0], ["F", "1e", 0.5, 0.5, 0]], "relaxed_in": "r²SCAN", "starting_structure": "a calculated one from the Alexandria database"}, "ground_state": {"method": "r²SCAN", "program": "dft", "energy_above_hull_meV_per_atom": 61, "magnetic_order": "ferromagnetic", "kind_of_order_is_decided_in_this_method": false}, "notes_on_the_results": {"notes": ["The calculation in r²SCAN gave no ordering temperature. In this calculation the moments die, so there is nothing to couple.", "The remaining notes are on the crystal's structure and ground state.", "The magnetic order is undecided, since a rougher run with opposed spins, which are slight within the atomic spheres, ended near or below parallel spins and wasn't followed up. DFT often gives a metal weak moments that the real one lacks, so this one's may not be real."]}, "run_times": {"this_calculation": ["r²SCAN single point (6 atoms, 168 k-points, spin-polarised, light settings): 13 s on 4 vCPUs (Intel Xeon)."]}}